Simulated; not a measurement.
{"material": "amorphous As₂₆Te₄₀Se₃₄", "nominal_atomic_percent": {"As": 26.0, "Se": 34.0, "Te": 40.0}, "how_its_cells_were_made": "A learned potential (a NEP) cooled 6 melts of about 100 atoms (starting temperature 1200 K) at 0.7 K/ps, under 0.3 GPa, and another, PET-MAD, annealed them. VASP, in r²SCAN+rVV10 without spin, then relaxed each glass's atoms and volume at 0 K. The melts were cooled under a load, which was chosen to bring six trial glasses near their measured densities. So fast a quench leaves more disorder than a real glass has, and the composition may really crystallise or unmix.", "cell": "Number 2 of 6. One cell's values scatter about the glass's.", "atoms_in_the_cell": {"As": 26, "Se": 34, "Te": 40}, "structure": {"method": "A learned potential's quench, last relaxed in r²SCAN+rVV10 by our DFT code.", "cubic_cell_side_angstrom": 14.728, "positions_angstrom": {"As": [[9.95, 5.16, 13.1], [9.98, 11.55, 12.4], [6.2, 4.1, 5.68], [9.29, 4.17, 4.75], [1.27, 0.9, 5.97], [11.38, 0.27, 8.84], [8.16, 13.84, 7.6], [0.32, 5.47, 1.38], [7.43, 0.23, 1.92], [1.16, 2.0, 2.47], [0.88, 1.49, 11.33], [1.1, 13.37, 4.9], [13.45, 13.61, 8.39], [5.8, 1.4, 8.62], [0.25, 5.66, 7.59], [9.79, 10.84, 6.14], [12.54, 9.66, 13.96], [5.38, 2.82, 1.31], [3.1, 13.98, 12.77], [1.17, 10.47, 7.32], [5.06, 11.12, 14.21], [6.48, 5.64, 2.16], [2.77, 3.16, 14.3], [11.59, 6.0, 6.72], [13.45, 12.42, 11.74], [2.86, 3.34, 7.21]], "Se": [[8.9, 1.77, 4.99], [14.49, 1.01, 7.87], [12.62, 9.24, 1.64], [10.09, 9.8, 14.1], [3.4, 1.31, 8.46], [0.6, 14.48, 1.87], [2.32, 12.55, 6.81], [9.86, 13.17, 9.2], [7.72, 2.71, 1.72], [12.97, 4.38, 7.87], [1.94, 3.59, 12.07], [11.78, 10.8, 10.94], [5.54, 6.05, 4.35], [8.97, 8.67, 8.84], [12.69, 12.87, 6.25], [11.96, 6.14, 13.83], [5.1, 3.73, 13.78], [14.46, 7.6, 8.93], [5.33, 0.43, 0.78], [7.6, 11.62, 6.8], [14.29, 3.17, 1.06], [14.61, 2.26, 4.55], [8.83, 6.31, 2.14], [4.85, 4.71, 7.59], [11.62, 3.99, 4.1], [2.68, 5.28, 0.67], [9.51, 4.83, 7.09], [0.94, 0.2, 13.35], [13.4, 2.5, 11.6], [10.8, 4.52, 10.92], [6.21, 13.8, 9.02], [1.66, 4.39, 9.09], [2.89, 12.21, 14.37], [13.12, 12.04, 14.09]], "Te": [[4.01, 9.04, 2.52], [12.44, 0.36, 3.0], [8.91, 8.8, 2.66], [11.53, 7.85, 8.67], [11.64, 0.68, 11.49], [1.49, 5.66, 3.7], [8.92, 8.43, 5.43], [3.08, 8.15, 10.09], [6.62, 11.96, 1.41], [7.73, 10.8, 11.18], [5.67, 10.83, 3.84], [0.51, 9.24, 1.85], [10.96, 1.42, 0.81], [9.26, 14.19, 0.08], [5.68, 7.75, 0.83], [13.76, 10.53, 5.7], [0.81, 6.56, 12.87], [1.17, 9.12, 13.92], [5.34, 2.1, 11.11], [13.21, 6.85, 11.43], [3.09, 14.09, 3.32], [8.6, 7.4, 12.51], [8.75, 3.34, 9.99], [4.5, 2.34, 4.59], [9.45, 12.12, 3.84], [6.66, 5.89, 11.17], [0.76, 10.9, 11.0], [5.38, 14.48, 5.07], [2.19, 8.8, 5.54], [4.86, 8.94, 6.44], [11.21, 0.98, 5.6], [12.11, 6.25, 2.92], [7.9, 1.66, 12.06], [4.7, 7.76, 12.2], [6.35, 12.76, 12.58], [2.41, 12.97, 10.35], [11.91, 12.31, 2.66], [6.99, 7.14, 8.62], [4.21, 10.32, 8.74], [14.0, 7.06, 4.74]]}}, "density": {"method": "The volume that VASP's r²SCAN+rVV10 gave after the learned potential's quench.", "known_error": "It was about 4% under the measured density in 32 chalcogenide glasses and films.", "g_per_cm3": 5.06}, "thermal_conductivity": {"method": "Calculated by the harmonic theory of Allen and Feldman, in r²SCAN+rVV10 without spin, by our plane-wave PAW DFT code. That relaxed the cell's atoms again at its volume, to 0.003 eV/Å, and found its force constants by perturbation theory, at 300 eV and Γ. They were interpolated to 4×4×4 wavevectors, with the long-ranged forces of the Born charges. A mode's diffusivity sums its couplings to the others by the heat flux, and we gave that sum's delta function a Gaussian's standard deviation of 0.3 meV, which is four spacings of the lower half of the modes. The modes have Bose–Einstein statistics, and the structure is frozen at every temperature. Anharmonicity, the long free paths of sound waves, any electrons' heat and a film's interfaces are left out.", "known_error": "It usually reads low, and it failed its check on changes. For about 35 chalcogenide glasses and films at room temperature, it gave a median of about 0.75 of the measured value, and 0.6 to 1.15 for eight in ten. Most bulk selenides read about 0.7, as did Ge₂Sb₂Te₅, the best-measured film, while one laboratory's films and two Te-rich glasses mostly read high. It followed the changes among bulk Ge–Ga–Se glasses, but among like tellurides it did worse than assuming none. Other temperatures are unchecked, and many such glasses soften or crystallise below 600 K.", "at_300_k_w_per_m_k": 0.135, "along_x_y_and_z_at_300_k_w_per_m_k": [0.152, 0.122, 0.132], "by_temperature_w_per_m_k": {"100 K": 0.127, "150 K": 0.132, "200 K": 0.134, "250 K": 0.135, "300 K": 0.135, "400 K": 0.136, "500 K": 0.136, "600 K": 0.136}}, "dielectric_response": {"method": "Perturbation theory in r²SCAN+rVV10 by our DFT code, on one shifted k-point, with the ions' part from the harmonic modes at Γ. One soft mode can dominate that part in a cell.", "known_error": "These weren't checked against measurements, and defect levels in a quenched cell's gap can inflate them. In 99 chalcogenide cells the electronic constant was a median 6% above that of a method in VASP, and the static one 9%. In this cell, the program warned that the k-points may be too few for this response.", "electronic_dielectric_constant": 12.5, "static_dielectric_constant": 21.1, "mean_born_charges_e": {"As": 1.62, "Se": -1.34, "Te": 0.09}}, "run_times": ["r²SCAN+rVV10 relaxation, perturbation theory with a field and Allen–Feldman sums in our DFT code (100 atoms): 1,384 s on 16 vCPUs (AMD EPYC)."]}